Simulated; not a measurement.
{"formula": "Pd2VTe6", "space_group": "C2/m", "property": "orbital make-up of the electronic states", "method": {"name": "r²SCAN+rVV10, with Löwdin's projections of the states", "program": "our DFT code", "known_error": "In our tests on 61 crystals, our DFT code and VASP agreed within 0.05 eV on a centre and 1 point on a share nine times in ten, but another choice of orbitals often changes a share by 10 to 60% of itself, and typically moves a centre by 0.1 eV, or by 0.3 for an early metal's d and 0.7 for a metal's p."}, "notes": ["Our DFT code projects the states on free atoms' orbitals, made orthogonal by Löwdin's method, and our own script averages over energy, so counts and shares are approximate.", "A shell's centre is the mean energy of the middle 80% of its filled states, over all its element's atoms, and its marks are the means around their 10% and 90% points. Its count includes its share of the bonds, so a formally empty shell has one too.", "Energies are from the Fermi level, and states are counted down to −12 eV, or −17 for V 3d, Te 5s and Te 5p. A shell may have gaps between its marks, so its centre is a mean and needn't be a level. Weight in a distant band can pull a mark far out, and the centre too.", "Densities of states are of both spins, and are converged to about 5%, except beside narrow peaks and in dips. Those at the Fermi level are averaged over about 0.1 eV, so beside a steep edge they take in its tail.", "The rest of the states lies in shells that aren't named, such as most elements' outer s, or in no orbital, as between the atoms. Most metals' empty p shells aren't projected on, so their neighbours' counts and shares take in part of that weight.", "These states are calculated without spin–orbit coupling, which would split Te 5p.", "The remaining notes are on the crystal's structure and ground state.", "r²SCAN+rVV10 can give a metal moments that are too large, or that the real one lacks, and can choose the wrong order."], "caution": "The crystal's structure or ground state is in some doubt; see the notes after the results.", "structure": {"cell": {"a": 20.883, "b": 3.954, "c": 5.545, "beta": 90.99}, "sites": [["Pd", "4i", 0.3334, 0, 1.007], ["V", "2a", 0, 0, 0], ["Te", "4i", 0.1139, 0, 0.2511], ["Te", "4i", 0.2776, 0.5, 0.2521], ["Te", "4i", 0.4454, 0, 0.2748]], "relaxed_in": "r²SCAN+rVV10", "starting_structure": "a calculated one from the Alexandria database"}, "values": {"filled_shells": {"Pd 4d": {"electrons_per_atom": 9.1, "centre_eV": -3.9, "lower_mark_eV": -5.3, "upper_mark_eV": -2.3}, "V 3d": {"electrons_per_atom": 3.8, "centre_eV": -1.48, "lower_mark_eV": -4.0, "upper_mark_eV": -0.4}, "Te 5s": {"electrons_per_atom": 1.9, "centre_eV": -11.46, "lower_mark_eV": -12.5, "upper_mark_eV": -7.4}, "Te 5p": {"electrons_per_atom": 4.2, "centre_eV": -3.06, "lower_mark_eV": -5.4, "upper_mark_eV": -0.8}}, "states_at_the_fermi_level_per_eV_per_atom": 0.36, "mean_states_per_eV_per_atom_in_ranges_from_the_fermi_level": {"−1.5 to 0 eV": 0.65, "−0.3 to 0 eV": 0.44, "0 to 0.3 eV": 0.43, "0 to 1.5 eV": 0.56}, "shares_at_the_fermi_level_percent": {"Te 5p": 67, "V 3d": 19, "Pd 4d": 8, "Te 5s": 2, "the rest": 4}, "states_at_the_fermi_level_per_eV_per_atom_of_its_element": {"Pd 4d": 0.14, "V 3d": 0.6, "Te 5s": 0.013, "Te 5p": 0.36}}, "ground_state": {"method": "r²SCAN+rVV10", "program": "our DFT code", "energy_above_hull_meV_per_atom": 62, "magnetic_order": "antiferromagnetic"}, "notes_on_the_results": {"notes": ["Within 1.5 eV of the Fermi level the density of states, per eV and atom and averaged over about 0.1 eV, is highest (0.80) at the lower end of that range. Within 1.5 eV of the Fermi level it is lowest (0.35) at +0.05 eV.", "The remaining notes are on the crystal's structure and ground state.", "The crystal's relaxation moved far from the starting structure."]}, "run_times": {"this_property": ["Our DFT code, r²SCAN+rVV10 single point with density of states (18 atoms, 144 k-points, 833-point k-mesh for the density of states, spin-polarised): 8.6 min on 16 vCPUs (Intel Xeon)."]}}